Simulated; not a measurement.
{"formula": "PuWB4", "space_group": "Pbam", "property": "altermagnetism and spin splitting", "method": {"name": "r²SCAN", "program": "dft", "known_error": "Its classing of a given order agreed with a second analysis for all 137 antiferromagnets in our tests, so it is as sure as the calculated order and structure."}, "notes": ["These values belong to the calculated collinear order, which may well not be the real one, and another order would have others.", "The values leave out spin–orbit coupling.", "The remaining notes are on the crystal's structure and ground state.", "A partly filled 5f shell has several states in r²SCAN, and a calculation can end in one that is up to 0.1 eV per atom above the lowest, with another gap and another ranking of the magnetic orders. In our tests, r²SCAN's volumes for metals with moments on plutonium ran from 6% too small to 10% too large.", "The moments on plutonium are the spins alone, without the orbital moment, which opposes the spin and is usually as large or larger. The real moments on plutonium, and their order, may be quite different, and in many such metals they vanish. With five 5f electrons plutonium's real moment is about 1 μB at most, and with six it is zero, so a larger spin here doesn't mean a larger real moment.", "DFT can miss strong correlation in the 5f bands of plutonium, so the real states at the Fermi level may be quite different.", "r²SCAN can give a metal moments that are too large, or that the real one lacks, and can choose the wrong order."], "structure": {"cell": {"a": 6.051, "b": 11.676, "c": 3.637}, "sites": [["Pu", "4g", 0.1223, 0.1507, 0], ["W", "4g", 0.132, 0.4151, 0], ["B", "4h", 0.025, 0.6922, 0.5], ["B", "4h", 0.1141, 0.5473, 0.5], ["B", "4h", 0.1344, 0.9686, 0.5], ["B", "4h", 0.2133, 0.8137, 0.5]], "relaxed_in": "r²SCAN", "starting_structure": "a calculated one from the Materials Project"}, "values": {"is_altermagnet": false, "largest_spin_moment_within_a_sphere_μB": 4.35, "best_other_order_less_best_altermagnet_meV_per_magnetic_atom": -47}, "ground_state": {"method": "r²SCAN", "program": "dft", "energy_above_hull_meV_per_atom": 0, "magnetic_order": "antiferromagnetic"}, "notes_on_the_results": {"notes": ["In the calculated order, spins are parallel out to 3.64 Å, and opposed in 1/3 of the Pu–Pu pairs at 3.81 Å and in 1/3 at 5.27 Å. The real crystal's pattern can be another.", "It isn't an altermagnet, since an inversion takes one spin's atoms to the other's, which makes the two spins' bands the same at every k-point. Of the orders that were searched, the best altermagnet lies 47 meV per Pu higher. That compares the best order of each sort on the structure and k-points of the search's rougher runs, and so leaves out what each gains by relaxing."]}}